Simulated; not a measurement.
{"formula": "Sr2YF8", "space_group": "P-1", "property": "Bader charges", "method": {"name": "r²SCAN, with Bader's analysis of the density", "program": "our DFT code", "known_error": "In our tests on over 100 crystals, our DFT code's and VASP's mean charges of an element differed by 0.01 e in the median, and by about 0.3 e at most, in perchlorates, where our DFT code's match a calculation with all the electrons."}, "notes": ["Sites are numbered by element in the order of the structure's list, and are given only where an element's atoms differ by 0.05 e or more.", "A Bader charge is not an oxidation state: in a salt it's usually smaller, and in an alloy it also counts how the atoms share the space.", "Our own script averages the atoms' charges, and gives any maximum of the density on a bond between two like atoms of a non-metal or metalloid to those atoms.", "The remaining notes are on the crystal's structure and ground state.", "Where the moments lie on non-metals, the gap in r²SCAN can be far narrower than a hybrid functional's.", "r²SCAN can choose the wrong magnetic order, or give one to a crystal that really has none."], "caution": "The crystal's structure or ground state is in some doubt; see the notes after the results.", "values": {"mean_charges_e": {"Sr": 1.73, "Y": 2.42, "F": -0.74}, "charges_of_unlike_sites_e": {"F1": -0.82, "F2": -0.83, "F3": -0.82, "F4": -0.85, "F5": -0.39, "F6": -0.81, "F7": -0.53, "F8": -0.83}, "mean_basin_volumes_Å3": {"Sr": 15.5, "Y": 12.1, "F": 13.5}}, "structure": {"cell": {"a": 6.807, "b": 6.942, "c": 7.457, "alpha": 64.7, "beta": 82.29, "gamma": 71.5}, "sites": [["Sr", "2i", 0.0058, 0.6349, 0.6804], ["Sr", "2i", 0.4777, 0.7851, 0.3529], ["Y", "1a", 0, 0, 0], ["Y", "1e", 0.5, 0.5, 0], ["F", "2i", 0.0724, 0.9862, 0.2873], ["F", "2i", 0.1445, 0.6145, 0.0004], ["F", "2i", 0.1812, 0.2294, 0.814], ["F", "2i", 0.2234, 0.5234, 0.4263], ["F", "2i", 0.2986, 0.0649, 0.5147], ["F", "2i", 0.3633, 0.8211, 0.0409], ["F", "2i", 0.3734, 0.2035, 0.2293], ["F", "2i", 0.3848, 0.5773, 0.7049]], "relaxed_in": "r²SCAN", "starting_structure": "a calculated one from the Alexandria database"}, "ground_state": {"method": "r²SCAN", "program": "our DFT code", "energy_above_hull_meV_per_atom": 79, "magnetic_order": "antiferromagnetic", "kind_of_order_is_decided_in_this_method": false}, "notes_on_the_results": {"notes": ["The remaining notes are on the crystal's structure and ground state.", "The crystal's relaxation began in space group C2/m with 11 atoms in the primitive cell, and didn't keep that symmetry.", "Against the structure on which the magnetic orders were first compared, the lowest one's relaxation strains the crystal by up to 4.1% and shifts atoms by up to 0.37 Å."]}, "run_times": {"this_property": ["Our DFT code, r²SCAN single point with Bader charges (44 atoms, 144 k-points, spin-polarised): 4.1 min on 16 vCPUs (AMD EPYC)."]}}